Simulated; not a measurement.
{"kind": "the pinning of a ferroelectric domain wall by a point defect", "material": "GaN", "phase": "wurtzite (P6₃mc), whose non-polar parent has flat hexagonal layers. That phase is assumed, and needn't be the stable one, nor switch in practice", "condition": "on its own relaxed lattice", "wall": "180° wall on (10-10), the zigzag inversion boundary IDB*", "defect": "O in place of N, with a charge of +1", "site": "at (0.667, 0.333, 0) of the non-polar parent's cell", "method": "Plane-wave PAW DFT at 0 K, with no applied field and no zero-point energy, in our DFT code, whose builds are named with the runs below. The main method is r²SCAN+rVV10, on whose forces the structures were relaxed. The periodic cell has 216 sites and two walls, and is 25 Å long. Its vectors are held at the clean cell's, midway through a step. The defect repeats every 9.5 Å along the wall, one to 99 Å², and every energy is for that area. A uniform background balances its charge, with no correction. Its images make a charged sheet, whose field can attract a wall that is more polarisable than a domain. One wall was put at 4 places, 2.8 Å apart. At each, the defect began on its own site, wherever the switching had carried that, and its diffusion wasn't searched. Deep in a domain the defect lies 7.3 Å or more from either wall. Each time DFT relaxed it, the learned potential PET-MAD then relaxed 11 shaken copies, and DFT tried the lowest other forms that it found, and those from the wall's other places, if any. A wall's stated distance leaves out any slide or lean of under a fifth of a step. At its lowest place, the host's moves and any empty site count from a clean cell whose wall lies only about there, which can shift them by 0.1 Å or more. A climbing elastic band joins each place to the next. It began on the clean wall's path, and on another too where PET-MAD found a lower one from other orders of the moving rows. The wall was held flat, so that all the rows of atoms in one plane reverse together, and PET-MAD proposed the band's steps. A wall that moves row by row meets lower barriers. The values in r²SCAN, PBEsol, LDA and HSE06 are single points on the main method's structures, stretched to each one's own lattice, which tend to agree better than separate relaxations would. Our DFT code's energies are on a shifted 2×2×1 k-mesh, at a cutoff of 540 eV (510 in HSE06). Its search for lower electronic states was on for each of those points, which were closed shells, without spin.", "numerical_checks": "For 55 cases in AlN, GaN and ZnO, a cell of 1.5 or 2 times the area, with longer columns, changed 54 bindings by 0.012 eV on average (7% of their mean size, and 0.15 eV at most, though some under 0.04 eV rose by half or more), and one by 0.22 eV, or 46% (GaN's N vacancy with a charge of +3, which took another form in the wider cell). But the barrier through the defect, less the clean wall's, fell in 46 of the 47 that have one, on average by about 100% of its mean size, and in nine enough to change its sign. For three defects in PbTiO₃, at 2.25 times the area, those two changes were 27% and 87%. For six at HfO₂'s Pbca wall, at twice the area, they were 7% and 104%, and for a charged vacancy the second changed sign. At another of HfO₂'s (010) walls three bindings fell by 8 to 38%, most for a charged vacancy that had held the wall partway through a step. So barriers, and such bindings, hold only for the cell that is named. Other walls of fluorites, and the niobates, hadn't been compared so. In 16 cases VASP's bindings on the same structures differed by 4% on average. Three times as many shaken copies changed none of 15 defects in AlN, HfO₂ and PbTiO₃ by over 1 meV, but shakes can miss a lower form altogether. Only fluorites can have had such starts, and the method says if they did. ", "series": ["The 180° wall on (10-10), the zigzag inversion boundary IDB*, in GaN, on its own relaxed lattice, with a defect at (0.667, 0.333, 0) of the non-polar parent's cell, in a supercell of 216 sites, changing the defect"], "lab_check": "No measured barrier or binding energy was found, nor any directly measured wall energy, so those are unchecked. The main method met five of six marks on walls' structure and gap, which were set beforehand. At GaN's (10-10) wall one domain's Ga layers lie 7.5 pm along c from the other's N layers, against a measured 8 ± 1 (7% less), and the wall expands by 4.7 pm, against 0 ± 4, which is the miss (1.7% of the planes' spacing; Labat et al., doi:10.1021/acsnano.5b03857). That plane is lower than (11-20), as is seen. The gap there is unchanged within 0.4%, where luminescence suggests a fall of 0.55% (arXiv:1607.04036). That met its mark only barely, so small changes of a gap shouldn't be trusted. In GaN with 31% Sc, the steps between facing columns are 2% larger for the metals, and 15% smaller for N, than those imaged in a film that its authors modelled at that share (arXiv:2312.08645).", "doubts": ["Some of these results are doubtful; see the notes after them."], "frame": "The wall lies in the xy plane, with the domain A above it and B below, and a step moves it upwards, so that B grows. From the non-polar parent, A's cations are shifted against its anions towards +x, and B's towards −x, and at a 90° wall both towards +z as well. A row is a line of atoms along x.", "meanings": "The binding energy is how far the lowest of the wall's places lies below the defect deep in the domain that it prefers. It's about zero or negative for a defect that repels the wall. The highest climb is the largest rise from any place to a later one as the wall passes, where steps beyond those calculated are taken to have the clean barrier.", "binding_energy_eV": {"r²SCAN+rVV10": 0.196, "r²SCAN": 0.195, "PBEsol": 0.189, "LDA": 0.197, "HSE06": 0.197}, "energy_deep_in_B_less_that_deep_in_A_eV": {"r²SCAN+rVV10": 0.0, "r²SCAN": 0.0, "PBEsol": 0.0, "LDA": 0.0, "HSE06": 0.0}, "clean_wall's_barrier_eV": {"r²SCAN+rVV10": 3.439, "r²SCAN": 3.418, "PBEsol": 3.305, "LDA": 3.459, "HSE06": 3.425}, "barrier_of_the_step_through_the_defect_upwards_and_downwards_eV": {"r²SCAN+rVV10": [3.124, 3.4], "r²SCAN": [3.111, 3.386], "PBEsol": [2.992, 3.254], "LDA": [3.133, 3.404], "HSE06": [3.127, 3.408]}, "highest_climb_to_pass_the_defect_upwards_and_downwards_eV": {"r²SCAN+rVV10": [3.651, 3.639], "r²SCAN": [3.627, 3.617], "PBEsol": [3.507, 3.498], "LDA": [3.669, 3.659], "HSE06": [3.636, 3.628]}, "agreement": "The methods agree on the sign of the defect's binding energy to the wall, and span 4% of the largest value. The methods agree on the sign of the barrier of the step through the defect, as the mean of its two directions, less the clean wall's, and span 17% of the largest value. The methods agree on the sign of the highest climb to pass the defect, in the harder direction, less the clean wall's barrier, and span 5% of the largest value.", "as_the_wall_passes": {"states": ["defect deep in A", "wall 4.6 Å below the defect", "top of band 1", "wall 1.8 Å below the defect", "top of band 2", "wall 0.9 Å above the defect", "top of band 3", "wall 3.7 Å above the defect", "defect deep in B"], "energies_eV": {"r²SCAN+rVV10": [0.0, 0.015, 3.443, 0.079, 3.204, -0.197, 3.455, -0.04, 0.0], "r²SCAN": [0.0, 0.015, 3.422, 0.081, 3.191, -0.195, 3.432, -0.04, 0.0], "PBEsol": [0.0, 0.015, 3.309, 0.073, 3.065, -0.189, 3.317, -0.037, 0.0], "LDA": [0.0, 0.015, 3.461, 0.074, 3.207, -0.197, 3.471, -0.038, 0.0], "HSE06": [0.0, 0.016, 3.431, 0.084, 3.211, -0.197, 3.439, -0.04, 0.0]}}, "in_r²SCAN+rVV10": {"clean_wall_energy_mJ_per_m2": 343, "single_domain": {"lattice_Å": {"a": 3.177, "c": 5.174}, "change_of_polarisation_as_the_wall_passes_by_Berry_phases_µC_per_cm2": 268.4}, "deep_in_A": {"O in place of N": {"distances_to_the_nearest_counter_ions_Å": [2.02, 2.02, 2.03, 2.03, 3.24], "Bader_charge": -1.35}, "furthest_move_of_a_host_atom": "Ga, by 0.08 Å"}, "deep_in_B": {"O in place of N": {"distances_to_the_nearest_counter_ions_Å": [2.02, 2.02, 2.03, 2.03, 3.24], "Bader_charge": -1.35}, "furthest_move_of_a_host_atom": "Ga, by 0.09 Å"}, "at_the_lowest_of_the_wall's_places": {"O in place of N": {"distances_to_the_nearest_counter_ions_Å": [1.99, 1.99, 2.02, 2.09, 3.21], "Bader_charge": -1.36}, "furthest_move_of_a_host_atom": "Ga, by 0.11 Å"}}, "from_the_last_filled_level_to_the_first_empty_one_on_the_k-mesh_deep_in_A_deep_in_B_and_at_the_lowest_place_eV": {"about": "The charged sheet bends the bands across this cell, which can narrow these by 1 eV or more, and in a squat cell its images can widen them. So they're neither the crystal's gap nor a lone defect's level.", "r²SCAN+rVV10": [3.03, 3.03, 3.05], "HSE06": [3.85, 3.85, 3.87], "with_the_walls_and_no_defect": {"r²SCAN+rVV10": 3.28, "HSE06": 4.11}}, "structure_in_r²SCAN+rVV10": {"about": "The atoms within 3.9 Å of the defect at the lowest of the wall's places, in Å from it.", "atoms": ["O 0.000 0.000 0.000", "Ga -0.645 -1.644 -0.913", "Ga -0.645 1.644 -0.913", "Ga 0.091 0.000 2.023", "Ga 2.089 0.000 0.018", "N 2.026 0.000 1.923", "N -2.560 1.578 -0.880", "N -2.560 -1.578 -0.880", "N 0.015 -1.578 -2.710", "N 0.015 1.578 -2.710", "N 2.594 -1.587 -0.885", "N 2.594 1.588 -0.885", "N 0.006 3.168 0.012", "N 0.006 -3.168 0.012", "Ga -3.214 0.000 0.004", "N -0.568 1.587 2.820", "N -0.568 -1.587 2.820", "N -3.130 0.000 1.938", "Ga -0.632 0.000 -3.649", "Ga 1.963 -1.587 -2.738", "Ga 1.963 1.587 -2.738", "Ga 0.067 3.184 1.959", "Ga 0.067 -3.184 1.959", "Ga 1.989 -3.184 0.005", "Ga 1.989 3.184 0.005"]}, "notes_on_the_results": {"doubts": ["Band 2 didn't fully converge, and the largest force at its top is 0.01 eV/Å."]}, "run_times": ["r²SCAN+rVV10 relaxation of the unit cell in our DFT code, with starts or steps proposed by the learned potential PET-MAD, and its Berry phases (4 atoms): 25 s on 8 vCPUs (AMD EPYC).", "r²SCAN+rVV10 relaxations and elastic bands of a clean wall in our DFT code, with starts or steps proposed by the learned potential PET-MAD (36 atoms): 317 s on 8 vCPUs (AMD EPYC).", "r²SCAN+rVV10 single points in our DFT code, with a search for lower electronic states (36 atoms): 57 s on 8 vCPUs (AMD EPYC).", "r²SCAN+rVV10 relaxations and elastic bands of the clean wall in the defect's cell, in our DFT code, with starts or steps proposed by the learned potential PET-MAD (216 atoms): 1,372 s on 32 vCPUs (AMD EPYC).", "r²SCAN+rVV10 relaxations of the defect with the wall at one place, in our DFT code, with starts or steps proposed by the learned potential PET-MAD, 6 runs (216 atoms): 130 to 195 s each on 16 vCPUs (AMD EPYC).", "r²SCAN+rVV10 relaxations in our DFT code, where the defect's forms at the wall's places differed, from each other's: 5 s on 16 vCPUs (AMD EPYC).", "r²SCAN+rVV10 elastic bands of one step of the wall, in our DFT code, with starts or steps proposed by the learned potential PET-MAD, 3 runs (216 atoms): 984 to 2,701 s each on 16 vCPUs (AMD EPYC).", "r²SCAN+rVV10 single points in our DFT code, with a search for lower electronic states, 2 runs (216 atoms): 288 to 713 s each on 16 vCPUs (AMD EPYC).", "r²SCAN relaxation of the unit cell in our DFT code, with starts or steps proposed by the learned potential PET-MAD, and its Berry phases (4 atoms): 25 s on 8 vCPUs (AMD EPYC).", "r²SCAN single points in our DFT code, with a search for lower electronic states, 2 runs (216 atoms): 179 to 417 s each on 16 vCPUs (AMD EPYC).", "PBEsol relaxation of the unit cell in our DFT code, with starts or steps proposed by the learned potential PET-MAD, and its Berry phases (4 atoms): 22 s on 8 vCPUs (AMD EPYC).", "PBEsol single points in our DFT code, with a search for lower electronic states, 2 runs (216 atoms): 154 to 292 s each on 16 vCPUs (AMD EPYC).", "LDA relaxation of the unit cell in our DFT code, with starts or steps proposed by the learned potential PET-MAD, and its Berry phases (4 atoms): 28 s on 8 vCPUs (AMD EPYC).", "LDA single points in our DFT code, with a search for lower electronic states, 2 runs (216 atoms): 149 to 629 s each on 16 vCPUs (AMD EPYC).", "HSE06 relaxation of the unit cell in our DFT code, with starts or steps proposed by the learned potential PET-MAD (4 atoms): 28 s on 8 vCPUs (AMD EPYC).", "HSE06 single points in our DFT code, with a search for lower electronic states, 2 runs (216 atoms): 109 to 202 s each on one H200."]}